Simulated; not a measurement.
{"formula": "Cu2ZnSnSe4", "space_group": "I-42m", "property": "Seebeck coefficient against doping and temperature", "of": {"carriers": "electrons"}, "method": {"name": "Boltzmann equation at a constant relaxation time, on r²SCAN's bands with spin–orbit coupling", "program": "The DFT code and BoltzTraP2 26.3.1", "known_error": "In our tests on six undoped semimetals at 300 K, it had the wrong sign in four, and missed the measured coefficients by 9 to 177 μV/K. In later tests with the DFT code on ScAs and WSi₂, whose bands overlap by over 1 eV, it had the right signs, and missed their small coefficients by up to 7 μV/K. In our tests on 18 doped crystals with gaps under 1 eV in r²SCAN, it missed 76 measured coefficients by 24 μV/K in the median, and nine in ten by under 100."}, "notes": ["BoltzTraP2 interpolated the bands from 167 k-points that symmetry leaves distinct, and misses further points near the edges by about 1 meV.", "The undoped values hang on the gap, and the coefficient above all on the assumption that electrons and holes have the same relaxation time.", "Each mass is that of one parabolic band with as many electrons and the same conductivity or Seebeck coefficient. Those are of the electrons alone, and count the undoped crystal's own among them.", "The values without an axis are for grains of all orientations side by side.", "While one sign of carrier conducts, the coefficient depends on how the relaxation time changes with energy, and not on its length. The second set of values has scattering in proportion to the density of states, which in doped crystals missed measurements by more, nearly always falling short, and sometimes had the wrong sign.", "Doping only moves the Fermi level in the static crystal's bands, which is crude at 10²¹ per cm³. Phonon drag and polarons are left out, and whether the crystal can be so doped or so heated isn't calculated.", "The remaining notes are on the crystal's structure and ground state.", "r²SCAN puts Cu's and Ag's filled d levels too high, so such a compound's gap is typically 0.6 to 1.1 eV too narrow, and can close."], "caution": "Some of these results are doubtful; see the notes after them.", "values": {"net_doping_per_cm3": [1e+18, 1e+19, 1e+20, 1e+21], "seebeck_coefficient_microvolt_per_K": {"300 K": [-78, -81, -63, null], "600 K": [-75, -118, -115, null], "900 K": [-60, -81, -140, null]}, "seebeck_coefficient_with_scattering_by_density_of_states_microvolt_per_K": {"300 K": [-53, 14, -4, null], "600 K": [-31, -10, 21, null], "900 K": [-23, -17, 14, null]}, "seebeck_coefficient_by_axis_microvolt_per_K": {"a": {"300 K": [-75, -81, -66, null], "600 K": [-78, -122, -121, null], "900 K": [-70, -91, -150, null]}, "c": {"300 K": [-85, -80, -55, null], "600 K": [-67, -107, -98, null], "900 K": [-34, -54, -111, null]}}, "conductivity_over_relaxation_time_1e18_per_ohm_m_s": {"300 K": [0.67, 1.9, 9.9, null], "600 K": [1.9, 2.4, 9.2, null], "900 K": [4.3, 4.5, 8.8, null]}, "conductivity_over_relaxation_time_by_axis_1e18_per_ohm_m_s": {"a": {"300 K": [0.71, 2.0, 11, null], "600 K": [2.0, 2.5, 10, null], "900 K": [4.7, 4.9, 9.8, null]}, "c": {"300 K": [0.59, 1.8, 8.4, null], "600 K": [1.7, 2.1, 7.5, null], "900 K": [3.7, 3.8, 6.8, null]}}, "undoped_seebeck_coefficient_microvolt_per_K": {"300 K": -63, "600 K": -68, "900 K": -58}, "undoped_seebeck_coefficient_with_scattering_by_density_of_states_microvolt_per_K": {"300 K": -66, "600 K": -33, "900 K": -24}, "undoped_seebeck_coefficient_by_axis_microvolt_per_K": {"a": {"300 K": -61, "600 K": -72, "900 K": -68}, "c": {"300 K": -69, "600 K": -61, "900 K": -32}}, "undoped_conductivity_over_relaxation_time_1e18_per_ohm_m_s": {"300 K": 0.59, "600 K": 1.9, "900 K": 4.3}, "undoped_conductivity_over_relaxation_time_by_axis_1e18_per_ohm_m_s": {"a": {"300 K": 0.62, "600 K": 2.0, "900 K": 4.6}, "c": {"300 K": 0.51, "600 K": 1.7, "900 K": 3.6}}, "undoped_carriers_of_each_sign_per_cm3": {"300 K": 1.7e+18, "600 K": 9.7e+18, "900 K": 3.3e+19}, "fermi_level_above_the_conduction_band_bottom_eV": {"300 K": [0.06, 0.16, 0.31, null], "600 K": [0.11, 0.13, 0.29, null], "900 K": [0.13, 0.15, 0.25, null]}, "conductivity_mass_in_electron_masses": {"300 K": [0.097, 0.15, 0.28, null], "600 K": [0.18, 0.2, 0.31, null], "900 K": [0.28, 0.29, 0.35, null]}, "seebeck_mass_in_electron_masses": {"300 K": [0.074, 0.13, 0.46, null], "600 K": [0.19, 0.23, 0.46, null], "900 K": [0.37, 0.38, 0.5, null]}, "highest_power_factor_over_relaxation_time_1e10_W_per_m_K2_s": {"300 K": 3.9, "600 K": 13, "900 K": 23}, "doping_at_that_power_factor_per_cm3": {"300 K": 9e+19, "600 K": 2e+20, "900 K": 3e+20}, "seebeck_coefficient_at_that_power_factor_microvolt_per_K": {"300 K": -65, "600 K": -96, "900 K": -107}, "with_a_coefficient_of_at_least_100_microvolt_per_K": {"highest_power_factor_over_relaxation_time_1e10_W_per_m_K2_s": {"600 K": 13}, "doping_at_that_power_factor_per_cm3": {"600 K": 1e+20}, "seebeck_coefficient_at_that_power_factor_microvolt_per_K": {"600 K": -101}}, "gap_of_these_bands_eV": 0.01}, "structure": {"cell": {"a": 5.69, "c": 11.417}, "sites": [["Cu", "4d", 0, 0.5, 0.25], ["Zn", "2a", 0, 0, 0], ["Sn", "2b", 0, 0, 0.5], ["Se", "8i", 0.2411, 0.2411, 0.1342]], "relaxed_in": "r²SCAN", "starting_structure": "a calculated one from the Materials Project"}, "ground_state": {"method": "r²SCAN", "program": "dft", "energy_above_hull_meV_per_atom": 9, "magnetic_order": "none"}, "notes_on_the_results": {"notes": ["The undoped crystal's own electrons and holes change the coefficient by 10 μV/K or more up to 10¹⁸ per cm³ at 300 K, up to 10¹⁹ at 600 K and up to 10²⁰ at 900 K, and the second set's often at heavier doping and lower temperature too. Those values hang on the gap, and on giving electrons and holes the same relaxation time. r²SCAN usually makes a gap too narrow. HSE06 gives these bands a gap of 0.57 eV.", "The bands have next to no gap or overlap, against a gap or overlap of under 0.05 eV without spin–orbit coupling. A narrow gap or an overlap can change much with the method, and these results with it.", "Within 0.3 eV of their bottom, the conduction bands have minima at Γ (one valley) and at the zone-boundary point k = (0.5, 0.5, 0) (2 valleys, 0.21 eV higher). Here k is in the reciprocal axes of the conventional cell. Valleys with a barrier of under 15 meV between them count as one.", "If the real crystal has a gap, even HSE06 may leave it too narrow or closed, since the structure was relaxed without one, which can move the bonds that set it.", "A null Seebeck coefficient at one doping is where the Fermi level would lie over 0.5 eV beyond the gap, which wasn't calculated.", "The highest power factor is sought among the dopings of 10¹⁷ to 10²¹ per cm³ that give the coefficient the carriers' own sign, and leave the Fermi level within 0.5 eV of the gap. At 300 and 600 K its coefficient is under 100 μV/K in size, so the carriers' own conduction of heat would leave a poor thermoelectric."]}, "run_times": {"this_property": ["r²SCAN+SOC single point with band energies, 4 runs (8 atoms, 288 k-points): from 15 s (bands at 12 k-points) to 37 s (bands at 88 k-points) on 16 vCPUs (AMD EPYC), summing to 1.8 min.", "BoltzTraP2, band interpolation and Boltzmann transport (8 atoms, 10 bands, 167 irreducible k-points): 8 s on 4 vCPUs (AMD EPYC).", "BoltzTraP2, band interpolation and search for valleys (8 atoms, 10 bands, 167 irreducible k-points): 8 s on 4 vCPUs (AMD EPYC).", "Together these used 30 vCPU-minutes."]}}